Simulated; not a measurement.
{"formula": "TaCoIrZn", "space_group": "F-43m", "property": "magnetic ordering temperature, exchange couplings and magnons", "method": {"name": "r²SCAN linear response, with a classical Monte Carlo", "program": "The DFT code and UppASD 6.0.2"}, "notes": ["The spins are turned slightly, with all the electrons free to relax, and the energy is mapped on E = −Σ J e·e over pairs of unit vectors, so a positive J favours parallel spins.", "The Curie–Weiss temperature is much rougher than an ordering temperature, and can have the wrong sign where couplings compete.", "A coupling's neighbours are the number of such pairs that an atom of its first site has, on average.", "The values leave out spin–orbit coupling."], "caution": "Some of these results are doubtful; see the notes after them.", "structure": {"cell": {"a": 6.087}, "sites": [["Ta", "4a", 0, 0, 0], ["Co", "4c", 0.25, 0.25, 0.25], ["Ir", "4d", 0.75, 0.75, 0.75], ["Zn", "4b", 0.5, 0.5, 0.5]], "relaxed_in": "r²SCAN", "starting_structure": "a calculated one from the Alexandria database"}, "values": {"neel_temperature_K": 494, "mean_field_temperature_K": 649, "curie_weiss_temperature_K": 209, "model_keeps_the_order": true, "magnon_bandwidth_meV": 494, "fastest_magnon_speed_km_per_s": 82, "mean_spins_with_what_they_induce_μB": {"Co": 1.25}, "chief_couplings": [{"pair": "Co–Co", "distance_Å": 4.3, "neighbours": 12, "spins": "67% opposed", "J_meV": -6.8}, {"pair": "Co–Co", "distance_Å": 6.08, "neighbours": 4, "spins": "parallel", "J_meV": 22.2}, {"pair": "Co–Co", "distance_Å": 6.1, "neighbours": 2, "spins": "parallel", "J_meV": 25.6}, {"pair": "Co–Co", "distance_Å": 7.45, "neighbours": 16, "spins": "opposed", "J_meV": -0.6}, {"pair": "Co–Co", "distance_Å": 7.47, "neighbours": 8, "spins": "parallel", "J_meV": -0.7}, {"pair": "Co–Co", "distance_Å": 9.61, "neighbours": 16, "spins": "half opposed", "J_meV": 0.38}]}, "ground_state": {"method": "r²SCAN", "program": "dft", "energy_above_hull_meV_per_atom": 0, "magnetic_order": "antiferromagnetic"}, "notes_on_the_results": {"notes": ["In this calculation it is a metal.", "All of one atom's couplings add up to: Co +165 meV. In such a sum each counts as positive where it favours this order. The model fades them out between 12 and 24 Å, and each sum is of the faded ones, though the chief couplings are given whole. Pairs that the crystal's symmetry relates have different couplings in this order, which no Heisenberg model on a rigid lattice would give. The couplings are therefore averaged, and then add up to: Co +168 meV. In the model, parallel spins lie 57 meV per spin above this order, with the structure held.", "In the model this order is stable against every small turn, so no spiral, canting or other order lies lower. That is for the averaged couplings. With those that were calculated, a small turn lowers this order's energy. But the DFT code, with all the couplings that its k-mesh gives and none faded out, warned that the order is unstable. So it is doubtful that the order holds, though the model keeps it.", "The magnons are from linear spin-wave theory without anisotropy. The higher magnons would be broadened by the electrons' spin flips.", "The response is on a k-mesh of 864 points, with a smearing of 0.1 eV.", "A metal's distant couplings converge slowly. In our test on 142 metals of up to 16 atoms, by the force theorem, a k-mesh 1.5 times as fine, with the couplings faded out by 36 Å, changed the mean-field temperature by a median 1%. It changed those stiffnesses and magnon speeds that we would give as values by a median 3%, and one in ten by over 14%, and it reversed the order's stability against small turns in 9 of the metals.", "The remaining notes are on the crystal's structure and ground state.", "The crystal's relaxation moved far from the starting structure.", "The crystal's relaxation began in space group I-4m2 with 4 atoms in the primitive cell, and ended within 0.03 Å of the higher symmetry of space group F-43m.", "Only some starts reach its moments, and DFT often gives such a metal moments that the real one lacks, so this one's may not be real."]}, "run_times": {"this_property": ["r²SCAN single point (8 atoms, 150 k-points, spin-polarised, light settings): 10 s on 4 vCPUs (AMD EPYC).", "r²SCAN single point with exchange couplings (8 atoms, 864 k-points, spin-polarised): 19 min on 8 vCPUs (Intel Xeon).", "UppASD, classical Heisenberg Monte Carlo temperature scan with the model's ground state and spin waves (2 spins and 1,038 couplings per cell, supercells of some thousands of spins): 6.7 min on 2 vCPUs (AMD EPYC).", "Together these used 2.8 vCPU-hours."]}}